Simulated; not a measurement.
{"formula": "CaSi2O5", "space_group": "P-1", "property": "pair of antisites", "of": {"defect": "Ca and Si on each other's sites", "charge": 0}, "method": {"name": "r²SCAN supercell, relaxed in a fixed cell", "program": "dft", "known_error": "It wasn't checked against measurement; in seven tests a larger cell changed it by up to 0.34 eV, and may change it by more where the two atoms aren't neighbours or leave their sites."}, "notes": ["Two nearby atoms of unlike elements, from among Ca and Si, were exchanged in a supercell of 128 atoms that repeats every 10.4 Å, and all atoms were relaxed in the fixed cell.", "Only the neutral defect was calculated, though in a crystal with a gap a charged one may cost less.", "An element's sites are numbered in the order in which the structure lists them.", "The remaining notes are on the crystal's structure and ground state.", "The measured crystal that matches it was made under high pressure, and may be only metastable at normal pressure.", "The gap in r²SCAN is typically 20 to 30% too narrow, by our tests."], "structure": {"cell": {"a": 6.52, "b": 7.243, "c": 7.55, "alpha": 69.52, "beta": 81.62, "gamma": 84.79}, "sites": [["Ca", "2i", 0.113, 0.5291, 0.2134], ["Ca", "2i", 0.318, 0.9587, 0.3202], ["Si", "1a", 0, 0, 0], ["Si", "1h", 0.5, 0.5, 0.5], ["Si", "2i", 0.1581, 0.1841, 0.5785], ["Si", "2i", 0.3, 0.7468, 0.778], ["Si", "2i", 0.3739, 0.3015, 0.93], ["O", "2i", 0.025, 0.8477, 0.2417], ["O", "2i", 0.0696, 0.199, 0.387], ["O", "2i", 0.1204, 0.8054, 0.9339], ["O", "2i", 0.2167, 0.496, 0.9002], ["O", "2i", 0.2496, 0.3998, 0.5386], ["O", "2i", 0.2537, 0.1002, 0.9853], ["O", "2i", 0.3263, 0.9985, 0.6338], ["O", "2i", 0.3846, 0.6893, 0.5809], ["O", "2i", 0.4499, 0.6573, 0.2554], ["O", "2i", 0.4779, 0.2761, 0.1231]], "relaxed_in": "r²SCAN", "starting_structure": "a measured one from the Crystallography Open Database"}, "values": {"energy_to_exchange_two_nearby_atoms_eV": 5.31}, "ground_state": {"method": "r²SCAN", "program": "dft", "energy_above_hull_meV_per_atom": 62, "magnetic_order": "none"}, "notes_on_the_results": {"notes": ["The cheapest pair is Ca2–Si2 (3.30 Å), whose exchange takes 5.31 eV.", "The mean distance to the atoms that were nearest to each site goes from 2.43 to 2.29 Å with Si on Ca2's site (8 O, which end at 1.73 to 3.26 Å) and from 1.80 to 2.22 Å with Ca on Si2's site (6 O, which end at 2.15 to 2.32 Å). The distances that shorten by 0.4 Å or more, to under 3.6 Å, are 4 O–Si from 2.38 to 1.76 Å, 1 Ca–O from 2.92 to 2.44 Å, 1 O–Si from 2.46 to 1.83 Å, 1 Ca–O from 3.30 to 2.87 Å, 1 O–Si from 3.75 to 2.96 Å, 1 O–Si from 3.70 to 3.28 Å and 13 more, which may include new bonds. Besides, 3 O move by 0.6 to 0.8 Å.", "The crystal's gap in r²SCAN is 5.86 eV, and the swap leaves 2.0 electrons in it, about 0.4 eV above the valence band, and 2.0 empty states in it, about 5.3 eV above the valence band.", "A learned potential (PET-OMat) gave DFT its first guesses, and found no other low minimum by pushing the atoms around this pair, leaving aside any in which it goes back. Also relaxed: Ca1–Si2 (3.50 Å), 0.29 eV higher; Ca1–Si4 (3.21 Å), 0.55 eV higher; Ca1–Si1 (3.29 Å), 0.56 eV higher; Ca2–Si4 (3.24 Å), 0.62 eV higher; Ca2–Si1 (3.33 Å), 0.75 eV higher; Ca2–Si3 (3.26 Å), 0.88 eV higher. Further pairs were relaxed only with that potential, which puts Ca2–Si5 (3.12 Å), Ca2–Si5 (3.44 Å), Ca1–Si4 (3.48 Å) and 7 more higher, though it can misrank them."]}, "run_times": {"this_property": ["The learned potential PET-OMat, relaxations of a supercell with an antisite pair (128 atoms, 17 defect positions): 4.5 min on 16 vCPUs (AMD EPYC).", "r²SCAN relaxation in a fixed cell, 8 runs (128 atoms, 6 k-points): from 51 s (5 steps) to 91 s (7 steps) on 16 vCPUs (AMD EPYC), summing to 8.1 min.", "r²SCAN single point, 16 runs: from 12 s (32 atoms, 48 k-points) to 99 s (128 atoms, 6 k-points, spin-polarised) on 16 vCPUs (AMD EPYC), summing to 17 min.", "r²SCAN single point (32 atoms, 24 k-points): 15 s on 4 vCPUs (AMD EPYC).", "Together these used 7.8 vCPU-hours.", "Its runs, timed or not, include those on the perfect crystal."]}}